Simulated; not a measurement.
{"formula": "K4CoIr3S8", "space_group": "R-3m", "property": "spin–orbit splittings at the band edges", "method": {"name": "r²SCAN with spin–orbit coupling", "program": "dft", "known_error": "In our tests on 11 semiconductors with no atom heavier than tellurium, r²SCAN's split-off energies were typically 5% under the measured ones (in Carrier and Wei, arXiv:cond-mat/0403409), while its gaps are usually too narrow, and its spin splittings have had only one test against measurement (Sakano et al., arXiv:1205.3005)."}, "notes": ["The bands, and so the gap, were made self-consistent with spin–orbit coupling, with no atom moved.", "The crystal has an inversion, which with time reversal keeps every level twofold, so no band's spins are split.", "Coordinates of k are in the reciprocal axes of the conventional cell."], "structure": {"cell": {"a": 7.318, "c": 20.3}, "sites": [["K", "3a", 0, 0, 0], ["K", "9e", 0.5, 0, 0], ["Co", "3b", 0, 0, 0.5], ["Ir", "9d", 0.5, 0, 0.5], ["S", "6c", 0, 0, 0.2224], ["S", "18h", 0.1629, 0.8371, 0.5552]], "relaxed_in": "r²SCAN", "starting_structure": "a calculated one from the Alexandria database"}, "values": {"r²SCAN_gap_without_the_coupling_eV": 0.99, "r²SCAN_gap_with_the_coupling_eV": 0.94, "valence_top_at": "near k = (0, 0.35, 1.17)", "conduction_bottom_at": "zone-boundary point k = (0, 0.5, 1)", "valence_spin_splitting_meV": 0, "valence_spin_splitting_coefficient_α_eV_Å": 0, "conduction_spin_splitting_meV": 0, "conduction_spin_splitting_coefficient_α_eV_Å": 0}, "ground_state": {"method": "r²SCAN", "program": "dft", "energy_above_hull_meV_per_atom": 23, "magnetic_order": "none"}, "notes_on_the_results": {"notes": ["Without the coupling, neither edge is a threefold level that lies clear of the other bands, so no split-off energy is given.", "The remaining notes are on the crystal's structure and ground state.", "At its size, the gap in r²SCAN is typically 20 to 40% too narrow, by our tests, and can be under half the real one."]}, "run_times": {"this_property": ["r²SCAN+SOC single point with band energies (16 atoms, 50 k-points, with a search for the band edges over many further k-points): 47 s on 16 vCPUs (Intel Xeon)."]}}